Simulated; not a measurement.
{"reaction": "[Bi(NH₃)₂(H₂O)₆]³⁺ + NH₃ ⇌ [Bi(NH₃)₃(H₂O)₅]³⁺ + H₂O", "what": "Binding of NH₃, to give Bi(III) with 3 × ammonia, at a net charge of +3", "ligand": {"name": "ammonia", "as_a_neutral_molecule": "NH₃", "SMILES_without_its_movable_protons,_and_with_its_donors_numbered": "[NH3:1]"}, "about": "An equilibrium in water at 25 °C and infinite dilution, of the sort that decides what wet etches, cleans and polishes dissolve and keep in solution. A complex here has one central atom, and is given in its lowest form found, with whatever number of bound waters that has. Ions and ligands are crossed to fill series, so many of these species would really precipitate, polymerise or react further, or form too slowly to be seen, and none of that is considered.", "series": ["Binding of NH₃, to give M(III) with 3 × ammonia, at a net charge of +3", "Binding of L, with a charge of 0, to give Bi(III) with 3 × L, at a net charge of +3", "Binding of NH₃, to give Bi(III) with n × ammonia, at a net charge of +3"], "method": {"solvent": "There are two models of the water, both inside a continuum. The fuller one gives each solute 12 explicit outer waters, beyond any that are bound to its centre. The other has no outer waters. The continuum has no hydrogen bonds, and hydrates small or highly charged ions too weakly, so without outer waters a reaction that neutralises charge is often too favourable by many powers of ten.", "structures": "The learned potential OrbMol-v2, with a cheap continuum and corrections from DFT, searched the number of bound waters, the donors, the protons' places, the shape and the conformation. The lowest forms were then relaxed in B3LYP-D4 by PySCF, in C-PCM water with SMD's radii, with def2-SVP on H to F, def2-TZVP on heavier atoms (less the main groups' f functions), and diffuse functions on N, chalcogens and halogens. They were ranked by their free energy in ωB97M-V, the main method, less 8 kJ/mol for each bound water, which is our estimate of its gain from outer waters. The lowest was given outer waters, as were any close second and any likely form with one or two more bound waters, which may last only among outer ones. The lowest of those was then taken, by that method and the potential's vibrations, or by DFT's own where those were in doubt. It's used in every method. The model with no outer waters uses the form from which that cluster was begun, which needn't be its own lowest. Except under its clusters, a species is described below as it is with no outer waters.", "outer_waters": "The learned potential searched about 250 arrangements of the outer waters on that form, and B3LYP-D4 relaxed the whole of the likeliest cluster in which the solute keeps its protons and ligands. Its vibrations are from one-sided differences of DFT's forces, less the potential's estimate of their anharmonic error. A solute X has the chemical potential of X(H₂O)₁₂, less that of (H₂O)₁₂ at a twelfth of the liquid's concentration. One minimum so stands for the liquid's many arrangements. Bound waters may come off as it relaxes, which leaves more than 12 outer ones, and those further ones are subtracted at water's own chemical potential. The solute's conformation isn't searched again among the waters, so it may keep an inner hydrogen bond that they would really open. A free ligand, or an ion with only water's ligands, usually has the mean of two or three independent searches. Any CCSD(T) value with outer waters is ωB97M-V's, plus what CCSD(T) changes in the reaction without them, in which each proton is for this counted as H₃O⁺ less H₂O. There is none if a species has another form among the waters.", "free_energies": "All methods share the terms for nuclear motion: a rigid rotor with B3LYP-D4's unscaled harmonic vibrations, from differences of its forces, with Grimme's free-rotor entropy for modes under about 100 cm⁻¹. Small imaginary wavenumbers, which waters' nearly free turns often give, count as real. The terms include the spin's multiplicity and the symmetry number, which for a complex and its clusters is that of its donors on the nearest ideal polyhedron, halved if it's chiral and its ligand isn't. A linear complex has the whole molecule's, if that is larger. Other forms, conformers and orbital degeneracy aren't counted. Solutes are at 1 mol/L, and water is the pure liquid.", "energies": "Final energies are single points by PySCF, in the def2-TZVPD basis with density fitting, in SMD's continuum of water at 25 °C, with SMD18's radii for Br and I and at least 2 Å for each metal. Elements past Kr have def2's scalar-relativistic core potentials, and there is no other relativity, no spin–orbit coupling and no counterpoise correction. The second continuum is C-PCM, with 1.2 times the van der Waals radii (1.32 Å for H, and at least 2.4 Å for metals) and no surface tensions. The values in a vacuum are on the same structures. There most ions with two or more negative charges don't bind their last electrons, which only the basis holds in. CCSD(T) is a composite estimate of its basis limit in a vacuum, with ωB97M-V's solvation energy added: Hartree–Fock in quadruple zeta, MP2's correlation extrapolated from triple and quadruple zeta (both by PySCF), and Psi4's DLPNO-CCSD(T) less its local MP2 in triple zeta, with its normal cut-offs, but for a tight one on pairs and looser ones on triples. The bases are jun-cc-pV(n+d)Z for H, B to F and Al to Cl, cc-pwCVnZ for the d block, and aug-cc-pwCVnZ less its highest diffuse shell for the heavier p block, with core potentials from Cu on. The d block's outer cores and the heavier p block's d shells are correlated, and other cores are frozen. On 14 small reactions of ours, the local approximation was 0.014 eV (0.6% of their mean size) from canonical CCSD(T) on average, and at most 0.04 eV (3%), and bound every complex a little too weakly.", "water": "With outer waters, a water molecule's chemical potential is the step from (H₂O)₁₂ to (H₂O)₁₃, by the means of about 16 searches of each. Without them, it's that of one molecule in the continuum, at 55.34 mol/L.", "properties": "Charges, spins and Wiberg's bond orders are of ωB97M-V's orbitals in SMD, in intrinsic atomic orbitals that are built on the free atoms' Hartree–Fock orbitals. The frontier levels are that calculation's too, where the lowest empty one is often a diffuse state, and the dipole is about the centre of mass.", "tests": "Of 464 species that were searched again with twice the starts, 13 came out over 14 kJ/mol lower with outer waters, which is 2.5 powers of ten in a constant, and 13 as much higher. The largest fall was 25 kJ/mol. Of 925 searches of outer waters on ions that had several, 1 ended over 25 kJ/mol above their middle one, or the lower of two. Such a stray is left out, but wouldn't be noticed in a complex with a ligand, which nearly always has only one. In 189 reactions with no outer waters, ωB97M-V/def2-QZVPPD was 2.9 kJ/mol from the main method on average (4.2% of their free energies' mean size). In 189 reactions with no outer waters, ωB97M-V by Psi4 was 0.9 kJ/mol from the main method on average (1.3% of their free energies' mean size).", "runs": "The runs below include those on rival forms, whose warnings needn't apply to the forms that are used."}, "results": [{"model": "with 12 outer waters", "equation": "[Bi(NH₃)₂(H₂O)₆]³⁺ + NH₃ ⇌ [Bi(NH₃)₃(H₂O)₅]³⁺ + H₂O", "known_error": "Against 553 binding constants that were measured, or follow from measured constants, ωB97M-V's values with 12 outer waters were 2.5 powers of ten off on average (50% of their mean size), with a mean error of +1.8. The other methods' average misses were: PBE0-D3(BJ) 3.3, r²SCAN-D4 2.9, CCSD(T) 2.5 (on 131). Between like-charged cases that differ only in the ion or the ligand, the 2741 changes were off by 67% of their measured mean size, and 92% of the 1754 of a power of ten or more had the right sign. Within one oxidation state, the 2708 changes were off by 67% of their measured mean size, and 92% of the 1736 of a power of ten or more had the right sign. The check of ωB97M-V, whose marks were 2 powers of ten, 50% and 85%, was missed. For the 270 with a ligand that we class, like this one, as binding by one donor, the mean error was +0.3, with a standard deviation of 1.9. For the 3 with this ion, the mean error was +3.4. For the 23 with this ligand, the mean error was +1.3, with a standard deviation of 1.1. Too few have this case's charges to give an error for those.", "scatter": "Independent searches of one solute's outer waters scatter by about 6 kJ/mol, which here is a standard deviation of about 1.5 in the value.", "log₁₀ K of binding": {"ωB97M-V": 1.9, "PBE0-D3(BJ)": 1.4, "r²SCAN-D4": 1.0, "CCSD(T)": 2.3}, "agreement": "The 4 methods agree in sign, and span 1.3, or 68% of ωB97M-V's value. They share the structures and the model of the water, whose errors aren't in that spread."}, {"model": "with no outer waters", "equation": "[Bi(NH₃)₂(H₂O)₆]³⁺ + NH₃ ⇌ [Bi(NH₃)₃(H₂O)₅]³⁺ + H₂O", "known_error": "Against 553 binding constants that were measured, or follow from measured constants, ωB97M-V's values with no outer waters were 9.3 powers of ten off on average (185% of their mean size), with a mean error of +9.3. The other methods' average misses were: PBE0-D3(BJ) 10.0, r²SCAN-D4 10.1, LC-ωPBE-D3(BJ) 10.4, CCSD(T) 9.1 (on 188). Between like-charged cases that differ only in the ion or the ligand, the 2741 changes were off by 121% of their measured mean size, and 93% of the 1754 of a power of ten or more had the right sign. Within one oxidation state, the 2708 changes were off by 120% of their measured mean size, and 93% of the 1736 of a power of ten or more had the right sign. The check of ωB97M-V, whose marks were 2 powers of ten, 50% and 85%, was missed. For the 270 with a ligand that we class, like this one, as binding by one donor, the mean error was +6.9, with a standard deviation of 5.1. For the 3 with this ion, the mean error was +9.9. For the 23 with this ligand, the mean error was +3.0, with a standard deviation of 1.5. Too few have this case's charges to give an error for those.", "log₁₀ K of binding": {"ωB97M-V": 4.1, "PBE0-D3(BJ)": 4.9, "r²SCAN-D4": 4.0, "LC-ωPBE-D3(BJ)": 5.1, "CCSD(T)": 4.4}, "agreement": "The 5 methods agree in sign, and span 1.1, or 27% of ωB97M-V's value. They share the structures and the model of the water, whose errors aren't in that spread.", "in_another_continuum": {"ωB97M-V in C-PCM": 4.8}}], "free_energy's_parts_kJ_per_mol": {"ωB97M-V energy in a vacuum": -22.6, "ωB97M-V SMD solvation": -15.7, "B3LYP-D4 nuclear motion, with spin and symmetry": 15.1, "total with no outer waters": -23.2, "ωB97M-V change to the model with outer waters": 12.2, "total with 12 outer waters": -11.0}, "species": [{"species": "[Bi(NH₃)₂(H₂O)₆]³⁺", "spin": "singlet", "coordination_number": 8, "shape": "dodecahedral", "bonds_to_the_centre": [{"donor": "NH₃", "B3LYP-D4_lengths_Å": [2.439, 2.44], "ωB97M-V_bond_orders": [0.43, 0.43]}, {"donor": "H₂O", "B3LYP-D4_lengths_Å": [2.525, 2.533, 2.617, 2.626, 2.642, 2.659], "ωB97M-V_bond_orders": [0.23, 0.22, 0.18, 0.17, 0.17, 0.16]}], "ωB97M-V_charges_e": {"Bi": 1.75, "NH₃, on average": 0.27, "H₂O, on average": 0.12}, "most_positive_proton": {"on": "O", "ωB97M-V_charge_e": 0.433, "B3LYP-D4_bond_length_Å": 0.972}, "ωB97M-V_levels_eV": {"highest filled": -10.66, "lowest empty": 0.398}, "ωB97M-V_dipole_D": 6.0, "ωB97M-V_SMD_solvation_energy_kJ_per_mol": -1781.7, "CCSD_T1_diagnostic": 0.0109, "B3LYP-D4_zero_point_energy_kJ_per_mol": 576.8, "symmetry_number": 1.0, "searched": {"relaxations by the learned potential": 352, "constitutions ranked by DFT": 24, "forms that DFT began to relax": 13}, "other_forms": [{"form": "[Bi(NH₃)₂(H₂O)₅]³⁺", "spin": "singlet", "shape": "pentagonal bipyramidal", "donors": {"NH₃": 2, "H₂O": 5}, "free_energy_above_it_with_no_outer_waters_kJ_per_mol": {"ωB97M-V": -2.9, "PBE0-D3(BJ)": -2.6, "r²SCAN-D4": 0.4, "LC-ωPBE-D3(BJ)": -6.0}}, {"form": "[Bi(NH₃)₂(H₂O)₄]³⁺", "spin": "singlet", "shape": "pentagonal pyramidal", "donors": {"NH₃": 2, "H₂O": 4}, "free_energy_above_it_with_no_outer_waters_kJ_per_mol": {"ωB97M-V": 3.2, "PBE0-D3(BJ)": 3.7, "r²SCAN-D4": 8.9, "LC-ωPBE-D3(BJ)": -2.8}}], "forms_compared_with_outer_waters": {"about": "Each is from its own search, and as DFT left it. Their free energies are by ωB97M-V and the learned potential's vibrations, and are unsure by about 10 kJ/mol. ", "forms": [{"form": "[Bi(NH₃)₂(H₂O)₆]³⁺", "spin": "singlet", "shape": "dodecahedral", "donors": {"NH₃": 2, "H₂O": 6}, "free_energy_kJ_per_mol": 0}, {"form": "[Bi(NH₃)₂(H₂O)₅]³⁺", "spin": "singlet", "shape": "pentagonal bipyramidal", "donors": {"NH₃": 2, "H₂O": 5}, "free_energy_kJ_per_mol": 15}]}, "its_clusters_with_outer_waters": [{"hydrogen_bonds_given_to_the_outer_waters": 14, "hydrogen_bonds_taken_from_them": 3, "ωB97M-V_charge_on_them_e": 0.67, "B3LYP-D4_bonds_to_the_centre_Å": {"NH₃": [2.443, 2.462], "H₂O": [2.476, 2.503, 2.585, 2.627, 2.701, 2.776]}, "ωB97M-V_chemical_potential_less_that_with_no_outer_waters_kJ_per_mol": -20.6}]}, {"species": "NH₃", "spin": "singlet", "most_positive_proton": {"on": "N", "ωB97M-V_charge_e": 0.304, "B3LYP-D4_bond_length_Å": 1.023}, "ωB97M-V_most_negative_donor's_charge_e": -0.91, "ωB97M-V_levels_eV": {"highest filled": -10.225, "lowest empty": 1.528}, "ωB97M-V_dipole_D": 2.06, "ωB97M-V_SMD_solvation_energy_kJ_per_mol": -13.8, "CCSD_T1_diagnostic": 0.0081, "B3LYP-D4_zero_point_energy_kJ_per_mol": 88.7, "symmetry_number": 3, "searched": {"relaxations by the learned potential": 88, "constitutions ranked by DFT": 1, "forms that DFT began to relax": 1}, "its_clusters_with_outer_waters": [{"hydrogen_bonds_given_to_the_outer_waters": 0, "hydrogen_bonds_taken_from_them": 1, "ωB97M-V_charge_on_them_e": -0.11, "ωB97M-V_chemical_potential_less_that_with_no_outer_waters_kJ_per_mol": 13.4}, {"hydrogen_bonds_given_to_the_outer_waters": 0, "hydrogen_bonds_taken_from_them": 1, "ωB97M-V_charge_on_them_e": -0.12, "ωB97M-V_chemical_potential_less_that_with_no_outer_waters_kJ_per_mol": 7.4}, {"hydrogen_bonds_given_to_the_outer_waters": 1, "hydrogen_bonds_taken_from_them": 1, "ωB97M-V_charge_on_them_e": -0.1, "ωB97M-V_chemical_potential_less_that_with_no_outer_waters_kJ_per_mol": 12.0}]}, {"species": "[Bi(NH₃)₃(H₂O)₅]³⁺", "spin": "singlet", "coordination_number": 8, "shape": "distorted dodecahedral", "bonds_to_the_centre": [{"donor": "NH₃", "B3LYP-D4_lengths_Å": [2.422, 2.427, 2.438], "ωB97M-V_bond_orders": [0.44, 0.44, 0.42]}, {"donor": "H₂O", "B3LYP-D4_lengths_Å": [2.627, 2.636, 2.653, 2.712, 2.852], "ωB97M-V_bond_orders": [0.17, 0.17, 0.17, 0.14, 0.1]}], "ωB97M-V_charges_e": {"Bi": 1.71, "NH₃, on average": 0.27, "H₂O, on average": 0.09}, "most_positive_proton": {"on": "O", "ωB97M-V_charge_e": 0.427, "B3LYP-D4_bond_length_Å": 0.971}, "ωB97M-V_levels_eV": {"highest filled": -10.824, "lowest empty": 0.431}, "ωB97M-V_dipole_D": 10.86, "ωB97M-V_SMD_solvation_energy_kJ_per_mol": -1780.3, "CCSD_T1_diagnostic": 0.0108, "B3LYP-D4_zero_point_energy_kJ_per_mol": 615.0, "symmetry_number": 0.5, "searched": {"relaxations by the learned potential": 352, "constitutions ranked by DFT": 24, "forms that DFT began to relax": 13}, "other_forms": [{"form": "[Bi(NH₃)₃(H₂O)₃]³⁺", "spin": "singlet", "shape": "octahedral", "donors": {"NH₃": 3, "H₂O": 3}, "free_energy_above_it_with_no_outer_waters_kJ_per_mol": {"ωB97M-V": -7.2, "PBE0-D3(BJ)": -9.4, "r²SCAN-D4": -3.0, "LC-ωPBE-D3(BJ)": -14.2}}, {"form": "[Bi(NH₃)₃(H₂O)₂]³⁺", "spin": "singlet", "shape": "square pyramidal", "donors": {"NH₃": 3, "H₂O": 2}, "free_energy_above_it_with_no_outer_waters_kJ_per_mol": {"ωB97M-V": -4.0, "PBE0-D3(BJ)": -5.7, "r²SCAN-D4": 2.6, "LC-ωPBE-D3(BJ)": -13.3}}], "B3LYP-D4_harmonic_wavenumbers_cm⁻¹": "25i 40 49 60 78 82 89 93 99 108 110 119 126 129 136 145 153 162 166 172 180 187 198 207 221 261 292 298 317 322 328 345 369 379 457 463 477 531 598 606 609 626 630 652 669 1212 1215 1227 1555 1561 1569 1571 1572 1575 1576 1577 1580 1581 1586 3438 3439 3443 3555 3557 3559 3560 3563 3565 3658 3748 3752 3756 3762 3804 3826 3831 3838 3843", "B3LYP-D4_atoms_Å": "Bi 0.000 0.000 0.000; N -2.333 0.483 0.463; H -2.719 1.069 -0.283; H -2.893 -0.374 0.503; H -2.466 0.984 1.347; N 0.520 1.222 2.025; H -0.273 1.292 2.671; H 1.289 0.768 2.529; H 0.821 2.174 1.797; N -0.490 -1.600 1.774; H 0.362 -1.828 2.296; H -1.184 -1.268 2.451; H -0.844 -2.475 1.376; O -1.078 -2.050 -1.239; O -0.282 2.563 -0.549; O -0.976 0.331 -2.660; O 2.376 1.186 -0.551; O 2.034 -1.703 0.015; H 2.337 2.142 -0.388; H 1.808 -2.629 0.200; H -1.313 -1.566 -2.054; H -0.918 3.068 -0.014; H -0.307 0.606 -3.307; H -0.603 2.644 -1.462; H -1.918 -2.384 -0.883; H 2.724 -1.478 0.661; H 3.127 0.870 -0.024; H -1.702 0.966 -2.765", "forms_compared_with_outer_waters": {"about": "Each is from its own search, and as DFT left it. Their free energies are by ωB97M-V and B3LYP-D4's vibrations, since the learned potential's were in doubt here.", "forms": [{"form": "[Bi(NH₃)₃(H₂O)₅]³⁺", "spin": "singlet", "shape": "dodecahedral", "donors": {"NH₃": 3, "H₂O": 5}, "free_energy_kJ_per_mol": 0}, {"form": "[Bi(NH₃)₃(H₂O)₃]³⁺", "spin": "singlet", "shape": "octahedral", "donors": {"NH₃": 3, "H₂O": 3}, "free_energy_kJ_per_mol": 7}]}, "its_clusters_with_outer_waters": [{"hydrogen_bonds_given_to_the_outer_waters": 15, "hydrogen_bonds_taken_from_them": 5, "ωB97M-V_charge_on_them_e": 0.45, "B3LYP-D4_bonds_to_the_centre_Å": {"NH₃": [2.4, 2.433, 2.455], "H₂O": [2.619, 2.639, 2.721, 2.79, 2.862]}, "ωB97M-V_chemical_potential_less_that_with_no_outer_waters_kJ_per_mol": -6.5}], "the_first_cluster's_B3LYP-D4_atoms_Å": "Bi 0.000 0.000 0.000; N -2.332 0.434 0.542; H -2.590 1.416 0.424; H -2.935 -0.126 -0.065; H -2.525 0.172 1.516; N 0.329 1.179 2.065; H -0.455 1.791 2.313; H 0.486 0.537 2.848; H 1.163 1.763 1.958; N -0.933 -2.012 1.052; H -0.232 -2.735 1.224; H -1.400 -1.794 1.939; H -1.629 -2.397 0.404; O 0.429 -2.323 -1.616; O -0.332 2.565 -0.411; O -1.367 0.094 -2.351; O 2.417 1.179 -0.743; O 1.891 -1.243 1.357; H 2.420 2.080 -0.339; H 2.015 -2.146 0.960; H 0.674 -1.914 -2.477; H -1.081 2.982 0.089; H -0.717 -0.277 -2.994; H -0.489 2.728 -1.375; H -0.517 -2.570 -1.717; H 2.768 -0.805 1.266; H 3.177 0.713 -0.333; H -1.425 1.036 -2.607; O -2.050 -0.504 3.510; H -2.679 -1.009 4.075; H -1.150 -0.772 3.791; O -2.239 3.648 1.162; H -3.143 3.808 0.850; H -2.334 3.141 2.006; O 1.914 1.536 -3.372; H 2.216 1.413 -2.434; H 2.668 1.906 -3.856; O 0.644 -1.306 3.852; H 1.260 -1.183 4.589; H 1.203 -1.390 3.045; O 4.343 -0.090 0.804; H 4.800 0.502 1.422; H 5.021 -0.712 0.495; O 2.041 3.708 0.247; H 2.113 3.811 1.208; H 1.106 3.433 0.083; O -2.372 -2.417 -1.627; H -2.922 -2.892 -2.268; H -2.320 -1.496 -1.955; O -2.398 2.208 3.487; H -2.275 1.229 3.569; H -2.009 2.591 4.287; O -0.568 2.687 -3.099; H -0.731 3.502 -3.596; H 0.348 2.394 -3.325; O 1.985 -3.648 0.139; H 2.838 -3.924 -0.230; H 1.468 -3.284 -0.622; O 0.725 -0.837 -3.900; H 0.693 -1.089 -4.834; H 1.251 0.000 -3.844; O -3.877 -1.865 5.084; H -4.781 -1.772 4.741; H -3.727 -2.823 5.114"}], "run_times": ["a search by a learned potential (OrbMol-v2, with a cheap continuum), with single points by B3LYP-D4 in C-PCM water in PySCF, 4 runs (3 to 31 atoms): 18 to 649 s each on 8 vCPUs (AMD EPYC, Intel Xeon).", "relaxation of the likeliest forms by B3LYP-D4 in C-PCM water, in PySCF, 5 runs (21 to 31 atoms): 173 to 1,031 s each on 8 vCPUs (AMD EPYC, Intel Xeon).", "a search by a learned potential (OrbMol-v2, with a cheap continuum), with single points and forces by B3LYP-D4 in C-PCM water in PySCF, 2 runs (30 to 31 atoms): 496 to 616 s each on 8 vCPUs (AMD EPYC, Intel Xeon).", "relaxation of the likeliest forms by B3LYP-D4 in C-PCM water, in PySCF, 2 runs (3 to 4 atoms): 17 to 23 s each on 4 vCPUs (AMD EPYC).", "vibrations by B3LYP-D4 in C-PCM water, in PySCF, 2 runs (3 to 4 atoms): 5 to 7 s each on 4 vCPUs (AMD EPYC).", "def2-TZVPD single points in PySCF, in four functionals in SMD water, and in ωB97M-V also in C-PCM and a vacuum, 11 runs (3 to 30 atoms): 11 to 1,306 s each on 4 vCPUs (AMD EPYC, Intel Xeon).", "vibrations by B3LYP-D4 in C-PCM water, in PySCF, 7 runs (19 to 28 atoms): 211 to 841 s each on 16 vCPUs (AMD EPYC, Intel Xeon).", "a search of outer waters by a learned potential (OrbMol-v2, with a cheap continuum), 7 runs (40 to 64 atoms): 514 to 1,403 s each on 32 vCPUs (AMD EPYC, Intel Xeon).", "relaxation with outer waters by B3LYP-D4 in C-PCM water, in PySCF, 7 runs (40 to 64 atoms): 252 to 1,978 s each on 16 vCPUs (AMD EPYC, Intel Xeon).", "def2-TZVPD single points in PySCF, in three functionals in SMD water, 3 runs (60 to 64 atoms): 821 to 1,170 s each on 32 vCPUs (AMD EPYC, Intel Xeon).", "vibrations with outer waters by B3LYP-D4 in C-PCM water, in PySCF, 11 runs (40 to 64 atoms): 763 to 4,049 s each on 32 vCPUs (AMD EPYC).", "def2-TZVPD single points in PySCF, in three functionals in SMD water, 3 runs (40 atoms): 663 to 699 s each on 8 vCPUs (AMD EPYC).", "def2-TZVPD single points in PySCF, in three functionals in SMD water (58 atoms): 1,150 s on 16 vCPUs (AMD EPYC)."]}